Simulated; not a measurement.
{"formula": "La3Cr4AmO12", "space_group": "Pm", "property": "effective masses", "method": {"name": "r²SCAN+U without spin–orbit coupling or phonons, as the bare bands' conductivity masses, averaged over each edge's carriers at 300 K", "program": "The DFT code and BoltzTraP2 26.3.1"}, "notes": ["A carrier's mass is the harmonic mean over directions.", "The distance to the next band is the least at one k-point, among the states within 0.1 eV of the edge.", "The masses are averaged over magnetic domains.", "A density-of-states mass is that of one band with both spins which would hold as many carriers.", "The moments are held in their order, which a real crystal may have lost at 300 K. Another order, even of nearly the same energy, can halve or double a heavy mass.", "Values are capped at 50 mₑ. A heavier mass is only rough, and the interpolation's noise can make it far too light.", "These masses can depend strongly on the U, and with the same U two codes differed by a quarter in one of our tests. Real carriers in such a crystal may hop as small polarons, which are left out.", "In reality an actinide's 5f bands are much changed by spin–orbit coupling and by correlation, which are left out, so the figures for any edge that is made of them are only a rough guide.", "Coordinates of k are in the reciprocal axes of the conventional cell.", "The remaining notes are on the crystal's structure and ground state.", "Nearly all the compounds of Am from which the hull is built are copies of like elements' compounds, so a missing competing phase is likelier than usual.", "A partly filled 5f shell has several states in r²SCAN, and a calculation can end in one that is up to 0.1 eV per atom above the lowest, with another gap and another ranking of the magnetic orders. In our tests against measurement, r²SCAN bound trivalent americium too weakly, by about 0.8 eV for each Am atom, and tetravalent by 0.4. So it can make americium divalent where it really isn't.", "The ground state's moments on americium are the spins alone, without the orbital moments that spin–orbit coupling brings. In trivalent americium, the usual kind, the orbital moment cancels the spin, so americium may really have no moment.", "r²SCAN puts the filled 5f levels of americium too high and the empty ones too low, so the real gap may be much wider than r²SCAN's, as it was by 1.5 to 2 eV in our tests of three dioxides.", "With spin–orbit coupling a gap in r²SCAN+U is usually too narrow, so it needn't be nearer the real one than the gap without.", "r²SCAN+U can choose the wrong magnetic order, or give one to a crystal that really has none."], "caution": "Some of these results are doubtful; see the notes after them.", "structure": {"cell": {"a": 5.484, "b": 7.778, "c": 5.494, "beta": 90.24}, "sites": [["La", "1a", 0, 0, 0], ["La", "1a", 0.4898, 0, 0.4985], ["La", "1b", 0.4991, 0.5, 0.5579], ["Cr", "2c", 0.4947, 0.2515, 0.0287], ["Cr", "2c", 0.995, 0.2514, 0.53], ["Am", "1b", 0.9909, 0.5, 0.0631], ["O", "1a", 0.5601, 0, 0.0399], ["O", "1a", 0.9287, 0, 0.54], ["O", "1b", 0.0598, 0.5, 0.5148], ["O", "1b", 0.4186, 0.5, 0.0161], ["O", "2c", 0.2074, 0.2188, 0.2419], ["O", "2c", 0.2826, 0.2142, 0.7417], ["O", "2c", 0.7094, 0.2861, 0.3145], ["O", "2c", 0.7852, 0.2888, 0.8201]], "relaxed_in": "r²SCAN+U (U = 1 eV on Cr)", "starting_structure": "a guess, made by putting other elements into another crystal's structure, with its cell estimated from like compounds, by learned potentials and a fit to DFT's volumes"}, "values": {"electron_mass_mₑ": 14, "electron_masses_by_direction_mₑ": {"along a": 7.8, "along c": 13, "along b": "over 50"}, "electron_density_of_states_mass_mₑ": 7.1, "effective_density_of_conduction_states_at_300_K_per_cm3": 4.7e+20, "conduction_bottom_at": "zone-boundary point k = (0.5, 0.5, −0.5)", "distance_to_the_next_conduction_band_of_its_spin_eV": 1.58, "distance_to_the_conduction_bottom_of_the_other_spin_eV": 1.65, "hole_mass_mₑ": 25, "hole_masses_by_direction_mₑ": {"along b": 13, "at 9° from [10−1]": 32, "at 9° from [101]": "over 50"}, "hole_density_of_states_mass_mₑ": 9.6, "effective_density_of_valence_states_at_300_K_per_cm3": 7.4e+20, "valence_top_at": "zone-boundary point k = (0.5, 0, −0.5)", "distance_to_the_next_valence_band_of_its_spin_eV": 0.03, "distance_to_the_valence_top_of_the_other_spin_eV": 0.65}, "ground_state": {"method": "r²SCAN+U", "program": "dft", "energy_above_hull_meV_per_atom": 4, "magnetic_order": "ferrimagnetic", "kind_of_order_is_decided_in_this_method": false}, "notes_on_the_results": {"notes": ["Electrons, whose edge lies at the zone-boundary point k = (0.5, 0.5, −0.5): 7.77 mₑ along a, 13.3 along c and 240 along b, with a harmonic mean of 14.4. Their density-of-states mass, that of one band with both spins which would hold as many carriers as all their valleys do, is 7.06 mₑ. At the edge's own wavevector, the next band of its spin lies 2.13 eV higher. Among the states within 0.1 eV of the edge, that vertical distance falls to about 1.58 eV. The other spin's edge lies about 1.65 eV higher.", "Holes, whose edge lies at the zone-boundary point k = (0.5, 0, −0.5): 12.8 mₑ along b, 31.9 at 9° from [10−1] and 81 at 9° from [101], with a harmonic mean of 24.6. Their density-of-states mass, that of one band with both spins which would hold as many carriers as all their valleys do, is 9.56 mₑ. At the edge's own wavevector, the next band of its spin lies 0.25 eV lower. Among the states within 0.1 eV of the edge, that vertical distance falls to about 0.03 eV. The other spin's edge lies about 0.65 eV lower.", "The gap of these bands, 0.64 eV, is well under HSE06's, 3.07, so their edges may be other states than the real ones, or have other shapes.", "The remaining notes are on the crystal's structure and ground state.", "The magnetic order is undecided, since most of the net moment is that of Am spins, alone or in chains or layers, on which the other spins' couplings largely cancel, and no order was obtained that differs only in that these alternate."], "on_the_method": {"known_error": "We have no test on magnets or on bands as narrow as its electrons' and holes', whose masses depend strongly on the functional and the U, and whose real carriers often hop as small polarons."}}, "run_times": {"this_property": ["r²SCAN+U single point with band energies, 4 runs (20 atoms, 150 k-points, spin-polarised): from 3.1 min (bands at 110 k-points) to 6.8 min (bands at 293 k-points) on 16 vCPUs (Intel Xeon), summing to 21 min.", "BoltzTraP2, band interpolation and Boltzmann transport (20 atoms, 4 bands, 371 irreducible k-points): 3 s on 4 vCPUs (Intel Xeon).", "Together these used 5.6 vCPU-hours."]}}